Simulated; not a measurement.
{"formula": "Bi3NF6", "space_group": "Pbcm", "property": "band gap", "method": {"name": "HSE06, without phonons or spin–orbit coupling, but for the values that name the coupling", "program": "dft", "known_error": "In our tests on 56 compounds of Tl, Pb or Bi, HSE06 without spin–orbit coupling missed the measured gap by 0.5 eV on average, and was usually too wide."}, "notes": ["The change that spin–orbit coupling makes to the gap is from HSE06 made self-consistent with it.", "HSE06's band edges weren't searched for again with the coupling, so its gap with that may really be narrower.", "In our tests on 16 gaps under 4 eV, HSE06 with the coupling was 0.2 eV narrower than measured on average, and it can be 1 eV narrower in an ionic crystal.", "Coordinates of k are in the reciprocal axes of the conventional cell."], "caution": "The crystal's structure or ground state is in some doubt; see the notes after the results.", "values": {"band_gap_eV": 3.97, "gap_type": "indirect, but nearly direct", "valence_top_at": "zone-boundary point k = (0.5, 0, 0)", "conduction_bottom_at": "Γ", "least_direct_gap_eV": 3.99, "least_direct_gap_at": "Γ", "band_gap_with_spin_orbit_eV": 3.61, "gap_type_with_spin_orbit": "indirect", "least_direct_gap_with_spin_orbit_eV": 3.65}, "structure": {"cell": {"a": 5.791, "b": 5.712, "c": 18.61}, "sites": [["Bi", "4d", 0.2187, 0.0293, 0.25], ["Bi", "8e", 0.2968, 0.0098, 0.5685], ["N", "4c", 0.5133, 0.25, 0], ["F", "4c", 0.0087, 0.25, 0], ["F", "4d", 0.3908, 0.3795, 0.25], ["F", "8e", 0.028, 0.736, 0.1784], ["F", "8e", 0.3742, 0.047, 0.1281]], "relaxed_in": "r²SCAN", "starting_structure": "a calculated one from the Materials Project"}, "ground_state": {"method": "r²SCAN", "program": "dft", "energy_above_hull_meV_per_atom": 66, "band_gap_eV": 3.26, "band_gap_with_spin_orbit_eV": 2.94, "magnetic_order": "none"}, "notes_on_the_results": {"notes": ["The remaining notes are on the crystal's structure and ground state.", "The ground state's band edges weren't searched for again with spin–orbit coupling, so its gap with that may be too wide."]}, "run_times": {"this_property": ["HSE06 single point with band energies, 2 runs (40 atoms): 41 s (9 k-points, bands at 1 k-point) and 66 s (12 k-points, bands at 7 k-points) on 16 vCPUs (AMD EPYC).", "HSE06+SOC single point with band energies (40 atoms, 9 k-points, bands at 1 k-point): 15 min on 8 vCPUs (AMD EPYC).", "Together these used 2.5 vCPU-hours."]}}